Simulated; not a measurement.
{"formula": "SrFeSi4O10", "space_group": "P4/ncc", "property": "magnetic ground state among collinear orders", "method": {"name": "r²SCAN+U (U = 2.5 eV on Fe)", "program": "dft", "known_error": "On oxides and halides with a U in our tests, it told rightly whether a magnet has a net moment or is an antiferromagnet in 158 of 184, missed measured ordered moments by 0.3 μB on average, and gave an order to 10 of 11 that really have none. Its competing phases and elements may have used any of our builds. Put on one zero, their energies agreed within 0.13 meV per atom in nine of ten, but about one magnetic run in fifty ended in another state."}, "notes": ["The moments are spins alone, and a site's is that within a sphere whose radius is about 0.4 of its atom's shortest bond.", "A label such as O3 counts that element's sites, in the structure's order.", "In our tests on oxides, the gap in r²SCAN with a U missed measured ones by 0.5 eV on average, and was about as often too wide as too narrow."], "caution": "Some of these results are doubtful; see the notes after them.", "structure": {"origin_choice": 2, "cell": {"a": 7.473, "c": 15.618}, "sites": [["Sr", "4b", 0.75, 0.25, 0], ["Fe", "4c", 0.25, 0.25, 0.0856], ["Si", "16g", 0.0087, 0.0736, 0.3492], ["O", "8f", 0.5374, 0.4626, 0.25], ["O", "16g", 0.0018, 0.2109, 0.8683], ["O", "16g", 0.0103, 0.1317, 0.0858]], "relaxed_in": "r²SCAN+U (U = 2.5 eV on Fe)", "starting_structure": "a guess, made by putting other elements into a known structure and scaling its cell"}, "values": {"magnetic_order": "ferromagnetic", "kind_of_order_is_decided_in_this_method": false, "net_moment_μB_per_formula_unit": 4.0, "magnetisation_T": 0.21, "site_moments_μB": {"Fe": 3.45, "O3": 0.04}, "list_of_orders": [{"order": "spins opposed in none of the Fe–Fe pairs at 5.92 Å, all at 7.37 Å and none at 7.47 Å", "energy_meV_per_magnetic_atom": -0.1}, {"order": "parallel spins", "energy_meV_per_magnetic_atom": 0}, {"order": "spins opposed in half of the Fe–Fe pairs at 5.92 Å, half at 7.37 Å and all at 7.47 Å", "energy_meV_per_magnetic_atom": 0.0}, {"order": "spins opposed in half of the Fe–Fe pairs at 5.92 Å, half at 7.37 Å and half at 7.47 Å", "energy_meV_per_magnetic_atom": 0.0}, {"order": "spins opposed in all of the Fe–Fe pairs at 5.92 Å, all at 7.37 Å and none at 7.47 Å", "energy_meV_per_magnetic_atom": 0.1}]}, "ground_state": {"method": "r²SCAN+U", "program": "dft", "energy_above_hull_meV_per_atom": 1}, "notes_on_the_results": {"notes": ["By their coarse meshes of k-points, the list's energies can be several meV off.", "The lowest orders that were compared lie within 1 meV per magnetic atom of each other, so in this method the crystal would order only below about 10 K, if at all, unless other pairs of spins couple more strongly.", "The magnetic order is undecided, since the lowest states are too close to rank with confidence. One of them has opposed spins and no net moment, and the values are for another.", "No state is clearly lower than this one, of those found from nine collinear starts. The list's distances and energies, per Fe, are from rougher runs with fewer k-points, on the structure relaxed from parallel spins. With the full k-points, and relaxed only where that promised a gain, the best other state lies 0.1 meV per Fe lower. That is so slight that parallel spins are shown by convention. The gap depends on the order: in r²SCAN+U and on the same k-points, another state, with opposed spins and no net moment, has a gap that is 0.15 eV wider. The list leaves out further states, from 0.0 up.", "The electrons with a U may settle in several states, and this is the lowest that a search found in this cell."]}}